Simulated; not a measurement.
{"formula": "HoAuGe", "space_group": "P6_3mc", "property": "Bader charges", "method": {"name": "r²SCAN, with Bader's analysis of the density", "program": "our DFT code", "known_error": "In our tests on ten compounds of lanthanides with 4f in the core, our DFT code's charge on the lanthanide was 0.03 to 0.08 e higher than VASP's, and no other element's differed by more."}, "notes": ["A Bader charge is not an oxidation state: in a salt it's usually smaller, and in an alloy it also counts how the atoms share the space.", "Our own script averages the atoms' charges, and gives any maximum of the density on a bond between two like atoms of a non-metal or metalloid to those atoms.", "Electrons between the atoms, as in an electride, count as an atom's unless the density has a maximum there.", "The values leave out spin–orbit coupling.", "The remaining notes are on the crystal's structure and ground state.", "Ho is calculated as trivalent, with its 4f electrons held in the core, so their moment and levels are left out. Its PAW file is pslibrary's, regenerated with an added f projector that was set by agreement with VASP.", "The ground state's values with spin–orbit coupling are our DFT code's without it, plus the changes that VASP finds in r²SCAN, since our DFT code can't add it with our PAW files that hold 4f electrons in the core."], "caution": "The crystal's structure or ground state is in some doubt; see the notes after the results.", "structure": {"cell": {"a": 4.416, "c": 7.282}, "sites": [["Ho", "2a", 0, 0, 0], ["Au", "2b", "1/3", "2/3", 0.2083], ["Ge", "2b", "1/3", "2/3", 0.7927]], "relaxed_in": "r²SCAN", "starting_structure": "a measured one from the Crystallography Open Database"}, "values": {"mean_charges_e": {"Ho": 1.69, "Au": -1.2, "Ge": -0.49}, "mean_basin_volumes_Å3": {"Ho": 16.0, "Au": 25.1, "Ge": 20.4}}, "ground_state": {"method": "r²SCAN", "program": "our DFT code", "energy_above_hull_meV_per_atom": 0, "magnetic_order_without_4f_moments": "none"}, "notes_on_the_results": {"notes": ["The remaining notes are on the crystal's structure and ground state.", "Learned potentials relaxed some other structures of this formula and put them higher, and DFT didn't calculate them, so one may still be lower."]}, "run_times": {"this_property": ["Our DFT code, r²SCAN single point with Bader charges (6 atoms, 847 k-points): 17 s on 4 vCPUs (AMD EPYC)."]}}